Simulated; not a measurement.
{"material": "amorphous SiO₂/largely crystalline HfO₂ with an oxide layer of 75% Dy and 25% Ge", "family": "dipole layers between amorphous silica and largely crystalline hafnia", "design": {"dopant": "Ge", "codopant": "Dy", "share": 75}, "added_cations_1e14_per_cm2": {"Dy": 5.44, "Ge": 1.81}, "method": "Learned potentials made this structure. NEP89 quenched the two films, and PET-MAD relaxed them, and then, with every mass set to 25 u, melted the middle of the stack at 5000 K, held it at 3200 K for 4.5 ps, cooled it to 1400 K in 9 ps and then to 100 K, and relaxed it. r²SCAN in our DFT code at 500 eV (PAW, Γ point, dipole correction) then relaxed it for up to 12 steps, towards 0.12 eV/Å. Atoms tagged 0 stayed where the potentials put them, and those tagged 2 moved as one body. The undoped stacks' and crystalline oxides' values were calculated beforehand in our DFT code, with the same PAW files. A threshold shift is the vacuum step of a blank, which is the same stack with a layer of HfO₂, less this stack's. The learned potential is poor for open 4f shells, so it melted Y in place of Dy, and only the DFT relaxation tells the two apart. There Dy is trivalent, with its 4f electrons held in the core, so their levels are left out of the gap.", "check_against_measurements": "This method missed its check: for six elements, differences between mean shifts were 0.32 V off, where 0.25 was allowed and predicting no change gives 0.44. That supports a large change's direction, and not its size. The other quantities are unchecked. Measured with Dy alone, in other stacks: about −0.25 V from a 1 nm cap, of which an unknown share reached the interface (Van Elshocht et al., Journal of Vacuum Science and Technology B 27, 209, 2009). No measured shift was compared for Ge.", "limits": "There is no silicon channel, gate metal or fixed charge, and the layer was put at the interface by hand. The potentials have no explicit long-range electrostatics. PET-MAD's energies favour large dipoles more than r²SCAN's do, so it probably exaggerates differences between layers. The slab's free faces can set its gap. The melt's height is fixed by an assumed volume for each oxide, which the added thickness mostly repeats.", "note": "This is one small glass. Its step scatters from glass to glass by 0.6 to 1.2 V, depending on the layer, so only the mean of many is a prediction. A state's shares are as our DFT code divides it among the atoms, and another division would give other shares.", "caution": "Some of these results are doubtful; see the notes after them.", "zero_of_the_shifts": "The blank only adds HfO₂ to HfO₂, which should shift nothing, yet its vacuum step lies 0.26 ± 0.05 V from that of the stack with no layer, for an unknown cause. So the zero of these shifts is unsure by about that much, and those from the blank were mostly more negative than the measured ones.", "threshold_shift_of_all_cells_V": {"mean": -0.312, "standard_error": 0.073, "cells": 125, "mean_from_the_stack_with_no_layer": -0.043}, "r2SCAN": {"vacuum_step_hafnia_less_silica_eV": -1.084, "slab_gap_eV": 4.209, "highest_filled_state_shares": {"O": 0.95, "Si": 0.0, "Hf": 0.05, "Dy": 0.0, "Ge": 0.0}, "lowest_empty_state_shares": {"O": 0.54, "Si": 0.01, "Hf": 0.28, "Dy": 0.06, "Ge": 0.11}, "threshold_shift_V": -0.344, "largest_force_left_eV_per_angstrom": 0.068, "dopants": {"Dy": {"effective_coordination_number": 4.93, "oxygen_bond_angstrom": 2.231, "share_of_its_oxygens_on_Si": 0.32, "share_of_its_oxygens_on_Hf": 0.64}, "Ge": {"effective_coordination_number": 4.55, "oxygen_bond_angstrom": 1.82, "share_of_its_oxygens_on_Si": 0.3, "share_of_its_oxygens_on_Hf": 0.5}}, "Si_O_Si_bridges": 44, "oxygens_on_one_Si": 8, "O_O_bonds": 0}, "structure_from_the_learned_potentials": {"cell_angstrom": [10.5, 10.5, 29.0], "elements": "O Si Si Si O O O Si O O O Si Si O Si O Si Si Si O Si O O Si O O O Si Si O O O O O Si O O Si O O Si O O O O Si O O Si O O O O Si O Si O O O Si Si O O Si O O O O O O O O O O O O O O O Hf O O O Hf O O O Hf O O Hf O Hf O O O O Hf O O O Hf O O Hf O O Hf Hf Hf O O O Hf O Hf O O O O O Hf Hf Hf Hf O O O Hf Hf O O Hf O O O Hf Hf Hf O Hf O O O Dy O O Ge O O O O O O O Dy Dy Dy Dy Dy O O O Ge O", "tags": "001111000001101110010001101001100011101001111100110101001111100011011110122121111112121212212111211222211221211221212212121221111222122211212221111111111111111111111", "positions_angstrom": [[3.377, 3.662, 5.804], [4.443, 4.417, 6.788], [7.002, 6.361, 8.99], [7.132, 9.219, 12.643], [7.55, 5.702, 12.133], [8.45, 8.126, 12.476], [4.053, 10.207, 8.253], [3.452, 9.07, 7.25], [10.32, 10.194, 5.618], [0.429, 7.787, 6.901], [9.6, 4.135, 7.116], [4.535, 7.58, 12.403], [5.066, 0.349, 9.362], [0.727, 4.237, 5.16], [5.65, 2.956, 13.477], [5.889, 8.447, 11.945], [1.769, 8.473, 11.061], [1.226, 7.245, 8.249], [0.24, 4.218, 8.234], [1.851, 10.05, 10.681], [5.361, 7.169, 6.732], [0.87, 9.965, 8.073], [9.397, 2.346, 5.127], [8.531, 6.781, 11.485], [0.275, 1.509, 10.008], [4.699, 8.564, 6.346], [10.022, 6.39, 11.961], [9.644, 3.925, 5.529], [10.428, 0.563, 8.748], [4.931, 6.016, 12.107], [9.152, 10.182, 9.333], [4.219, 6.012, 6.665], [7.773, 5.666, 7.76], [6.551, 6.678, 5.74], [2.802, 0.826, 10.834], [6.454, 3.516, 14.821], [10.048, 3.908, 9.658], [0.819, 9.331, 6.572], [4.326, 0.217, 10.815], [2.749, 7.837, 8.088], [1.814, 3.294, 6.007], [8.114, 7.097, 9.956], [2.509, 1.74, 12.158], [6.97, 9.468, 14.221], [3.256, 4.189, 18.279], [3.056, 3.326, 12.29], [6.019, 4.172, 6.395], [0.948, 5.666, 8.346], [7.896, 0.332, 10.138], [5.293, 1.945, 9.145], [9.992, 1.498, 7.494], [0.922, 8.594, 12.469], [1.41, 1.772, 5.596], [4.017, 2.898, 9.463], [2.364, 9.515, 6.122], [7.235, 5.285, 6.25], [4.33, 7.832, 13.956], [2.773, 1.836, 9.536], [0.979, 7.74, 9.831], [9.655, 2.589, 10.554], [6.138, 5.112, 11.547], [4.112, 3.984, 8.313], [5.928, 7.349, 8.26], [10.37, 1.303, 5.913], [6.255, 5.262, 9.928], [9.738, 2.868, 12.11], [1.483, 3.366, 7.605], [7.725, 10.407, 11.711], [6.571, 10.279, 9.376], [6.234, 3.617, 12.117], [3.901, 3.637, 10.902], [8.346, 4.826, 5.134], [1.324, 0.448, 16.244], [3.328, 5.304, 22.056], [10.327, 0.053, 22.052], [8.674, 4.581, 16.897], [6.827, 7.831, 21.865], [1.594, 3.995, 20.222], [0.182, 2.985, 14.922], [3.322, 8.131, 19.707], [0.41, 3.894, 18.024], [1.542, 1.42, 20.121], [10.296, 1.501, 18.185], [10.328, 3.83, 23.441], [1.532, 9.216, 19.915], [8.576, 2.536, 23.813], [8.544, 1.524, 20.182], [1.578, 1.166, 22.335], [9.886, 9.053, 14.619], [5.077, 7.788, 23.821], [3.328, 3.828, 23.438], [8.602, 3.914, 19.535], [5.079, 1.165, 22.335], [3.271, 1.442, 18.207], [1.469, 6.704, 20.227], [8.855, 1.197, 15.959], [3.326, 2.577, 21.852], [1.563, 0.118, 18.204], [5.058, 1.398, 20.133], [1.581, 4.976, 23.872], [3.328, 0.05, 22.049], [8.578, 6.422, 22.352], [1.577, 2.536, 23.806], [8.676, 6.587, 20.209], [1.643, 5.335, 18.729], [8.578, 10.233, 23.869], [10.328, 5.306, 22.06], [6.962, 7.942, 19.607], [10.327, 9.085, 23.448], [9.831, 2.906, 16.637], [5.266, 9.142, 19.558], [5.078, 2.535, 23.807], [10.32, 2.581, 21.854], [6.758, 4.971, 16.169], [5.078, 4.975, 23.871], [10.344, 8.095, 19.755], [10.319, 7.832, 21.866], [8.575, 7.79, 23.827], [8.584, 9.129, 20.052], [6.826, 2.579, 21.853], [10.359, 9.194, 17.948], [8.577, 1.169, 22.338], [6.703, 2.7, 19.608], [5.08, 6.417, 22.349], [6.829, 3.828, 23.44], [5.079, 3.921, 20.07], [5.114, 6.708, 20.141], [10.147, 6.476, 18.192], [4.86, 0.178, 18.279], [3.328, 9.084, 23.444], [6.83, 5.304, 22.057], [1.579, 10.231, 23.866], [10.424, 2.739, 19.802], [5.077, 10.231, 23.867], [1.575, 7.789, 23.819], [8.58, 4.977, 23.873], [4.922, 5.363, 18.564], [3.328, 2.765, 19.769], [6.828, 9.083, 23.447], [5.122, 6.016, 16.589], [1.578, 6.418, 22.349], [6.829, 0.051, 22.052], [3.325, 7.829, 21.864], [3.188, 6.677, 18.355], [8.578, 0.084, 18.401], [8.205, 1.938, 10.132], [4.082, 3.38, 13.545], [8.681, 5.455, 18.705], [7.087, 6.19, 18.359], [3.243, 7.898, 11.44], [5.853, 1.391, 13.546], [7.505, 8.697, 17.68], [6.693, 1.247, 18.091], [3.21, 9.4, 18.091], [5.305, 10.122, 16.413], [10.5, 4.513, 13.275], [9.211, 7.725, 16.322], [5.616, 8.056, 15.632], [6.7, 0.895, 15.395], [0.184, 0.629, 14.603], [6.229, 3.841, 17.844], [7.443, 6.742, 15.464], [10.289, 6.475, 14.584], [10.2, 7.763, 13.397], [1.894, 4.364, 12.514]]}, "structure_after_r2SCAN": {"cell_angstrom": [10.5, 10.5, 29.0], "elements": "O Si Si Si O O O Si O O O Si Si O Si O Si Si Si O Si O O Si O O O Si Si O O O O O Si O O Si O O Si O O O O Si O O Si O O O O Si O Si O O O Si Si O O Si O O O O O O O O O O O O O O O Hf O O O Hf O O O Hf O O Hf O Hf O O O O Hf O O O Hf O O Hf O O Hf Hf Hf O O O Hf O Hf O O O O O Hf Hf Hf Hf O O O Hf Hf O O Hf O O O Hf Hf Hf O Hf O O O Dy O O Ge O O O O O O O Dy Dy Dy Dy Dy O O O Ge O", "tags": "001111000001101110010001101001100011101001111100110101001111100011011110122121111112121212212111211222211221211221212212121221111222122211212221111111111111111111111", "positions_angstrom": [[3.377, 3.662, 5.804], [4.443, 4.417, 6.788], [6.996, 6.357, 8.972], [7.142, 9.116, 12.551], [7.607, 5.584, 12.045], [8.456, 8.034, 12.4], [4.053, 10.207, 8.253], [3.452, 9.07, 7.25], [10.32, 10.194, 5.618], [0.429, 7.787, 6.901], [9.6, 4.135, 7.116], [4.549, 7.515, 12.283], [5.07, 0.34, 9.355], [0.727, 4.237, 5.16], [5.667, 2.817, 13.299], [5.91, 8.362, 11.814], [1.811, 8.434, 11.011], [1.226, 7.245, 8.249], [0.24, 4.218, 8.234], [1.861, 10.021, 10.674], [5.361, 7.169, 6.732], [0.87, 9.965, 8.073], [9.397, 2.346, 5.127], [8.562, 6.702, 11.42], [0.272, 1.489, 10.018], [4.699, 8.564, 6.346], [10.063, 6.337, 11.879], [9.644, 3.925, 5.529], [10.428, 0.563, 8.748], [4.977, 5.943, 12.081], [9.157, 10.161, 9.299], [4.219, 6.012, 6.665], [7.773, 5.666, 7.76], [6.551, 6.678, 5.74], [2.799, 0.806, 10.806], [6.5, 3.325, 14.634], [10.037, 3.885, 9.649], [0.819, 9.331, 6.572], [4.328, 0.216, 10.806], [2.749, 7.837, 8.088], [1.814, 3.294, 6.007], [8.126, 7.07, 9.916], [2.47, 1.72, 12.12], [6.946, 9.344, 14.123], [3.119, 4.015, 17.998], [3.045, 3.29, 12.258], [6.019, 4.172, 6.395], [0.948, 5.666, 8.346], [7.899, 0.294, 10.106], [5.286, 1.934, 9.131], [9.992, 1.498, 7.494], [1.015, 8.51, 12.447], [1.41, 1.772, 5.596], [3.999, 2.874, 9.432], [2.364, 9.515, 6.122], [7.235, 5.285, 6.25], [4.278, 7.813, 13.81], [2.764, 1.8, 9.498], [0.954, 7.742, 9.81], [9.632, 2.565, 10.531], [6.165, 5.047, 11.476], [4.112, 3.984, 8.313], [5.928, 7.349, 8.26], [10.37, 1.303, 5.913], [6.241, 5.242, 9.87], [9.707, 2.83, 12.086], [1.483, 3.366, 7.605], [7.764, 10.326, 11.666], [6.567, 10.259, 9.354], [6.235, 3.522, 11.96], [3.855, 3.614, 10.863], [8.346, 4.826, 5.134], [1.267, 0.259, 15.986], [3.204, 5.129, 21.772], [10.202, -0.122, 21.769], [8.574, 4.445, 16.63], [6.702, 7.657, 21.582], [1.467, 3.834, 19.958], [0.174, 2.858, 14.782], [3.202, 7.959, 19.43], [0.275, 3.729, 17.779], [1.412, 1.251, 19.844], [10.175, 1.331, 17.91], [10.203, 3.655, 23.157], [1.41, 9.044, 19.636], [8.451, 2.362, 23.529], [8.425, 1.353, 19.905], [1.453, 0.992, 22.051], [9.834, 8.974, 14.468], [4.952, 7.614, 23.537], [3.204, 3.654, 23.154], [8.477, 3.745, 19.243], [4.954, 0.991, 22.051], [3.14, 1.28, 17.941], [1.345, 6.533, 19.95], [8.79, 1.042, 15.676], [3.201, 2.403, 21.568], [1.447, -0.054, 17.933], [4.937, 1.235, 19.85], [1.457, 4.802, 23.588], [3.203, -0.124, 21.766], [8.453, 6.247, 22.069], [1.452, 2.361, 23.522], [8.553, 6.407, 19.928], [1.51, 5.168, 18.46], [8.453, 10.058, 23.585], [10.204, 5.131, 21.776], [6.83, 7.771, 19.33], [10.202, 8.911, 23.164], [9.691, 2.747, 16.404], [5.151, 8.971, 19.28], [4.953, 2.36, 23.523], [10.195, 2.407, 21.57], [6.66, 4.861, 15.929], [4.953, 4.801, 23.587], [10.226, 7.924, 19.486], [10.194, 7.658, 21.582], [8.45, 7.615, 23.544], [8.452, 8.947, 19.769], [6.702, 2.405, 21.569], [10.22, 9.036, 17.69], [8.452, 0.995, 22.054], [6.58, 2.55, 19.326], [4.955, 6.243, 22.065], [6.704, 3.654, 23.157], [4.945, 3.755, 19.795], [4.991, 6.537, 19.854], [10.032, 6.321, 17.92], [4.731, 0.026, 18.023], [3.203, 8.91, 23.16], [6.705, 5.13, 21.774], [1.454, 10.057, 23.582], [10.299, 2.567, 19.534], [4.952, 10.057, 23.583], [1.45, 7.615, 23.536], [8.455, 4.803, 23.589], [4.771, 5.189, 18.286], [3.195, 2.6, 19.491], [6.703, 8.909, 23.163], [5.012, 5.879, 16.34], [1.453, 6.244, 22.065], [6.704, -0.123, 21.769], [3.201, 7.655, 21.58], [3.054, 6.512, 18.081], [8.452, -0.08, 18.146], [8.194, 1.901, 10.106], [4.123, 3.3, 13.465], [8.567, 5.297, 18.419], [6.98, 6.038, 18.063], [3.29, 7.821, 11.275], [5.814, 1.248, 13.315], [7.331, 8.562, 17.4], [6.584, 1.106, 17.807], [3.102, 9.233, 17.828], [5.157, 10.035, 16.156], [10.5, 4.456, 13.244], [9.108, 7.624, 16.11], [5.551, 7.955, 15.5], [6.621, 0.783, 15.208], [0.148, 0.528, 14.347], [6.118, 3.7, 17.584], [7.352, 6.61, 15.225], [10.298, 6.403, 14.497], [10.235, 7.685, 13.297], [1.908, 4.344, 12.52]]}, "notes_on_the_results": {"known_limit": "Where our DFT code holds a lanthanide's 4f shell in the core, it uses pslibrary's PAW files with an added f projector. That projector was set by agreement with VASP, so a repeat in VASP isn't wholly independent. "}, "run_times": ["melt and quench of 2 cells with the learned potential PET-MAD, 64 runs (165 atoms): 2,456 to 5,057 s each on 4 vCPUs (AMD EPYC, Intel Xeon).", "r²SCAN relaxation in our DFT code, 128 runs (165 atoms): 150 to 1,393 s each on 16 vCPUs (AMD EPYC, Intel Xeon).", "HSE06 single point in our DFT code, 3 runs (165 atoms): 461 to 1,679 s each on 16 vCPUs (AMD EPYC, Intel Xeon)."]}